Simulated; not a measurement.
{"material": "amorphous Si₆₇P₂₀Zr₁₃ oxide", "nominal_atomic_percent": {"O": 67.74, "P": 6.45, "Si": 21.61, "Zr": 4.19}, "how_its_cells_were_made": "The learned potential PET-MAD-S 1.6 cooled 6 melts of about 99 atoms (starting temperature 4000 to 4500 K) at 88 to 99 K/ps, with its pressure corrected to DFT's, to 45% of their starting temperature, and then to 300 K in a few ps. VASP, in r²SCAN+rVV10 without spin, then relaxed each glass's atoms and volume at 0 K. Springs kept the hot anions from pairing. So fast a quench leaves more disorder than a real glass has, and the composition may really crystallise or unmix.", "cell": "Number 4 of 6. One cell's values scatter about the glass's.", "atoms_in_the_cell": {"O": 68, "P": 8, "Si": 21, "Zr": 3}, "structure": {"method": "A learned potential's quench, last relaxed in r²SCAN+rVV10 by our DFT code.", "cubic_cell_side_angstrom": 11.283, "positions_angstrom": {"O": [[8.33, 6.15, 4.35], [8.83, 0.79, 10.35], [8.26, 3.2, 9.2], [1.06, 8.81, 10.46], [2.08, 0.3, 5.48], [3.77, 0.12, 7.41], [6.07, 3.7, 7.53], [1.61, 5.09, 9.41], [1.74, 7.92, 7.5], [1.25, 9.14, 5.41], [6.24, 5.27, 10.28], [3.7, 6.49, 2.55], [3.12, 4.26, 4.47], [8.26, 10.49, 1.06], [3.81, 4.38, 10.52], [5.71, 5.52, 5.23], [1.41, 1.28, 7.8], [1.89, 2.04, 3.58], [10.41, 7.21, 0.8], [4.34, 8.96, 2.29], [10.86, 0.81, 1.89], [9.86, 9.64, 10.52], [10.54, 6.81, 9.53], [7.5, 1.18, 4.58], [1.77, 4.36, 2.51], [3.64, 9.05, 6.24], [6.83, 10.39, 3.25], [1.73, 11.01, 2.5], [3.33, 2.55, 6.49], [5.72, 10.35, 0.85], [6.16, 7.71, 9.43], [8.12, 6.99, 10.93], [6.75, 1.3, 1.69], [2.56, 7.04, 5.3], [10.92, 11.2, 6.34], [8.09, 8.68, 7.81], [3.29, 10.03, 0.19], [9.7, 4.89, 11.05], [5.75, 2.7, 9.9], [3.25, 6.76, 9.77], [10.95, 6.12, 4.57], [9.51, 7.86, 5.72], [0.15, 10.37, 8.59], [7.32, 10.0, 9.9], [7.32, 1.28, 8.18], [5.84, 3.71, 1.03], [10.28, 4.28, 2.18], [3.74, 2.67, 2.44], [7.27, 3.32, 3.26], [5.66, 2.74, 5.05], [6.17, 7.2, 3.22], [8.08, 10.13, 5.57], [9.75, 7.88, 3.26], [11.09, 10.73, 3.98], [3.74, 4.98, 8.02], [1.9, 1.74, 0.94], [5.5, 10.8, 5.48], [4.03, 0.19, 2.18], [8.42, 3.11, 0.89], [6.86, 7.83, 5.65], [10.13, 1.48, 8.24], [10.77, 2.74, 0.16], [5.65, 9.67, 7.85], [8.12, 3.38, 5.63], [1.05, 7.55, 2.56], [11.01, 9.62, 1.77], [5.62, 7.19, 0.71], [0.4, 0.24, 10.8]], "P": [[2.32, 8.26, 6.14], [3.14, 5.27, 9.38], [0.23, 10.85, 2.52], [9.69, 6.89, 4.49], [9.82, 3.81, 0.88], [4.23, 10.17, 1.28], [2.66, 3.38, 3.29], [7.17, 2.73, 4.75]], "Si": [[6.95, 10.96, 4.76], [10.89, 7.99, 2.08], [6.9, 10.99, 1.77], [6.52, 6.8, 10.7], [0.11, 10.06, 10.17], [5.39, 4.0, 10.78], [0.37, 1.46, 0.55], [6.76, 2.79, 8.61], [7.04, 2.87, 1.73], [6.8, 9.02, 8.75], [2.68, 1.15, 6.79], [0.01, 0.49, 7.8], [2.72, 1.22, 2.27], [8.56, 10.54, 10.76], [6.7, 6.58, 4.62], [9.66, 6.51, 10.84], [4.67, 10.26, 6.76], [4.96, 7.42, 2.17], [0.75, 10.71, 5.33], [8.73, 1.65, 8.98], [8.13, 8.65, 6.2]], "Zr": [[4.64, 4.07, 6.25], [1.22, 7.2, 9.33], [2.02, 6.13, 3.5]]}}, "density": {"method": "The volume that VASP's r²SCAN+rVV10 gave after the learned potential's quench.", "known_error": "It was 4% from the measured density (root mean square) in 45 oxide glasses and dense films.", "g_per_cm3": 2.54}, "thermal_conductivity": {"method": "Calculated by the harmonic theory of Allen and Feldman, in r²SCAN+rVV10 without spin, by our plane-wave PAW DFT code. That relaxed the cell's atoms again at its volume, to 0.003 eV/Å, and found its force constants by perturbation theory, at 500 eV and Γ. They were interpolated to 4×4×4 wavevectors, with the long-ranged forces of the Born charges. A mode's diffusivity sums its couplings to the others by the heat flux, and we gave that sum's delta function a Gaussian's standard deviation of 1.5 meV, which is four spacings of the lower half of the modes. The modes have Bose–Einstein statistics, and the structure is frozen at every temperature. Anharmonicity, the long free paths of sound waves, any electrons' heat and a film's interfaces are left out.", "known_error": "It usually reads low, and it failed its check on films. For about 55 bulk oxide glasses at room temperature, it gave a median 0.8 of the measured value, and 0.65 to 1.1 for eight in ten. About a quarter of those were measured as diffusivities, which we multiplied by our own heat capacities. For 19 oxide and nitride films the median was 0.8 too, but that range was 0.5 to 1.6, and it predicted the changes between one laboratory's films no better than assuming none. In–Zn and In–Ga–Zn oxides read 0.45 to 0.75, and no oxide of Hf or Zr could be checked. Other temperatures are nearly unchecked, and the cold values can be much lower still, as Si₃N₄'s was at 100 K.", "at_300_k_w_per_m_k": 0.751, "along_x_y_and_z_at_300_k_w_per_m_k": [0.707, 0.761, 0.786], "by_temperature_w_per_m_k": {"100 K": 0.41, "150 K": 0.544, "200 K": 0.635, "250 K": 0.701, "300 K": 0.751, "400 K": 0.822, "500 K": 0.867, "600 K": 0.898}}, "dielectric_response": {"method": "Perturbation theory in r²SCAN+rVV10 by our DFT code, on a shifted 2×2×2 mesh, with the ions' part from the harmonic modes at Γ. One soft mode can dominate that part in a cell.", "known_error": "These weren't themselves checked against measurements. In 356 oxide cells both constants were a median 2% above those of a method in VASP, whose static constant erred by about 25% against measured oxides. That one was 1.6 to 1.8 times too high for five of nine films with much La or Zr, and only 0.4 to 0.6 of the four highest measured constants, those of Nb₂O₅, SrTa₂O₆, LaLuO₃ and a bismuth borate.", "electronic_dielectric_constant": 2.35, "static_dielectric_constant": 4.83, "mean_born_charges_e": {"O": -1.65, "P": 3.49, "Si": 3.35, "Zr": 4.62}}, "run_times": ["r²SCAN+rVV10 relaxation, perturbation theory with a field and Allen–Feldman sums in our DFT code (100 atoms): 483 s on 16 vCPUs (AMD EPYC)."]}